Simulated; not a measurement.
{"material": "amorphous Si₆₉N₃₁ at 2.514 g/cm³", "family": "covalent amorphous films", "design": {"base": "Si", "second": "N", "second_percent": 31, "third": null, "third_percent": 0, "fourth": null, "fourth_percent": 0, "packing": 96}, "nominal_atomic_percent": {"N": 31.0, "Si": 69.0}, "method": "One cell of this glass, which learned potentials quenched from the melt and DFT then relaxed. One cell's values scatter about the glass's. Springs hindered gas molecules from forming while it was hot, and where there is Si they also hinder any O from bonding to C or H. The density is an input. So fast a quench leaves far more dangling bonds than a real film has, and the composition may really crystallise or unmix. VASP then calculated the cells in r²SCAN+rVV10 at one k-point, without spin. A cell counts as relaxed if no force is over 0.15 eV/Å. A learned potential proposes how the ions follow a strain or a field, and directions in which it slides are pinned. That can leave one cell's modulus a fifth too high. The moduli are Voigt's averages, an upper bound. Neighbours are counted within 0.4 Å of the sum of their covalent radii but not across four-membered rings, and their means are over the atoms other than hydrogen. The mean bond length averages each kind of bond's median, and leaves out bonds to hydrogen. The formation energy is from the elements' crystals and molecules, whose runs had their own cutoff and k-meshes, with no correction. The electrons' responses are plain r²SCAN's. The spectrum is of independent electrons on a finer mesh, with the empty bands raised by HSE06's shift. The index is at 633 nm, from ε∞ in a finite field, with that spectrum's dispersion. A defect's absorption can pull a cell's index below √ε∞.", "check_against_measurements": {"summary": "Against measurements on deposited films, at their measured densities, this method's mean error, and its root-mean-square error in a change, were: Young's modulus 15% high and 31% (9 cases, and 4 with no value); index 31% high and 76% (10 cases, and 7 with no value); dielectric constant κ 4% low and 23% (13 cases, and 1 with no value). Over amorphous materials of all sorts, they were 1% high and 2% for 50 bond lengths, and 1% high and 13% for 53 coordination numbers. The index did no better than predicting no change. No formation energy or thermal conductivity was compared.", "properties": {"Young's modulus": {"bar": "missed, with an error in a change of 31%, against a bar of 22% and 143% for predicting no change", "least_change_taken_as_resolved": "37%"}, "dielectric constant κ": {"bar": "missed, with an error in a change of 23%, against a bar of 15% and 40% for predicting no change", "least_change_taken_as_resolved": "27%"}, "mean bond length": {"bar": "missed, with an error in a change of 2.7% among films, against a bar of 2% and 22% for predicting no change", "least_change_taken_as_resolved": "4%"}, "mean coordination number": {"bar": "missed, with an error in a change of 13% (15% among films), against a bar of 10% and 69% for predicting no change", "least_change_taken_as_resolved": "17%"}}, "failed": {"refractive index": "an error in a change of 76%, against a bar of 3.5% and 18% for predicting no change"}}, "atoms_in_the_cell": {"N": 30, "Si": 67}, "density_g_per_cm3": 2.514, "youngs_modulus_gpa": 156.059, "mean_coordination": 3.649, "mean_bond_length_angstrom": 2.082, "formation_energy_ev_per_atom": -0.375, "pressure_gpa": -5.883, "bulk_modulus_gpa": 87.906, "shear_modulus_gpa": 64.802, "hse06_gap_between_levels_at_gamma_ev": 0.388, "failures": ["It gave no response to a field. Its gap in r²SCAN is under 0.25 eV, which is too narrow for a finite field."], "structure_from_the_learned_potential": {"cubic_cell_side_angstrom": 11.499, "positions_angstrom": {"N": [[4.03, 11.053, 5.256], [8.674, 8.385, 5.446], [7.134, 9.583, 0.418], [4.884, 1.943, 1.411], [6.866, 10.757, 5.064], [8.389, 5.591, 1.525], [5.665, 5.491, 1.744], [10.056, 7.016, 3.468], [11.476, 8.538, 5.253], [9.753, 10.923, 4.951], [11.006, 9.655, 2.776], [6.786, 0.172, 2.417], [2.332, 1.839, 5.387], [1.183, 10.998, 4.535], [7.29, 1.055, 11.321], [8.278, 9.328, 2.98], [2.463, 1.342, 2.814], [11.055, 1.819, 4.214], [3.868, 3.954, 3.257], [9.199, 4.184, 3.792], [2.57, 8.94, 5.92], [4.523, 6.648, 4.032], [6.424, 4.326, 4.426], [5.441, 9.159, 2.806], [8.022, 1.734, 4.449], [7.284, 3.037, 2.024], [5.122, 1.635, 4.192], [9.677, 1.74, 6.799], [9.934, 7.889, 0.9], [9.63, 5.649, 10.468]], "Si": [[2.907, 7.1, 3.368], [6.594, 1.543, 1.363], [6.516, 2.719, 8.05], [8.814, 5.827, 3.249], [9.624, 1.163, 5.109], [7.034, 7.942, 11.108], [2.432, 4.854, 2.736], [0.078, 2.993, 9.33], [4.345, 5.658, 10.066], [2.022, 4.51, 9.869], [10.781, 3.451, 3.484], [6.146, 4.442, 6.233], [4.049, 5.383, 6.936], [3.092, 3.47, 8.019], [4.071, 2.601, 0.003], [8.364, 9.885, 4.673], [6.898, 9.922, 2.107], [6.902, 10.893, 10.765], [5.383, 10.027, 5.77], [8.915, 6.642, 0.239], [2.41, 11.464, 1.653], [7.516, 7.099, 4.945], [1.557, 3.161, 6.239], [2.997, 0.6, 10.927], [10.139, 7.44, 5.219], [4.548, 10.67, 8.026], [10.771, 3.139, 7.13], [1.538, 7.711, 5.278], [8.816, 1.714, 10.555], [10.809, 0.951, 0.208], [5.168, 5.102, 3.397], [6.73, 8.028, 8.623], [1.608, 8.201, 10.546], [5.163, 6.711, 0.479], [0.902, 9.886, 8.953], [5.532, 8.088, 4.248], [4.587, 10.429, 10.378], [5.874, 3.85, 10.296], [4.406, 7.32, 8.333], [2.716, 10.146, 4.712], [1.719, 5.885, 6.623], [2.038, 3.843, 0.628], [8.507, 1.233, 8.124], [3.656, 8.573, 0.219], [0.852, 0.695, 9.904], [9.971, 3.9, 10.836], [11.02, 8.822, 11.385], [8.066, 10.25, 8.736], [4.078, 2.24, 2.917], [2.81, 9.167, 7.633], [7.48, 6.157, 7.082], [10.158, 9.003, 9.2], [3.664, 9.403, 2.478], [9.773, 8.466, 2.499], [1.295, 1.195, 4.167], [4.0, 1.257, 5.522], [7.714, 3.289, 3.724], [4.519, 1.559, 7.753], [6.636, 0.691, 4.077], [7.002, 4.53, 1.104], [11.306, 3.125, 1.127], [9.805, 5.584, 6.911], [0.13, 10.542, 1.392], [10.314, 6.529, 9.037], [1.151, 6.461, 8.975], [11.234, 10.074, 4.439], [0.93, 4.72, 4.555]]}}, "structure_relaxed_by_dft": {"cubic_cell_side_angstrom": 11.499, "positions_angstrom": {"N": [[4.053, 11.046, 5.244], [8.663, 8.387, 5.465], [7.15, 9.584, 0.438], [4.885, 1.91, 1.413], [6.882, 10.761, 5.079], [8.399, 5.588, 1.532], [5.687, 5.498, 1.769], [10.056, 7.021, 3.494], [11.461, 8.554, 5.261], [9.759, 10.923, 4.935], [11.006, 9.651, 2.763], [6.784, 0.161, 2.431], [2.329, 1.773, 5.405], [1.189, 10.99, 4.485], [7.289, 1.046, 11.333], [8.28, 9.316, 2.993], [2.463, 1.339, 2.805], [11.056, 1.819, 4.207], [3.884, 3.953, 3.249], [9.203, 4.188, 3.792], [2.585, 8.973, 5.859], [4.51, 6.679, 4.024], [6.432, 4.334, 4.45], [5.441, 9.145, 2.823], [8.031, 1.732, 4.452], [7.262, 3.027, 2.053], [5.121, 1.629, 4.201], [9.685, 1.724, 6.802], [9.947, 7.87, 0.904], [9.628, 5.649, 10.475]], "Si": [[2.89, 7.105, 3.377], [6.595, 1.528, 1.376], [6.515, 2.71, 8.038], [8.813, 5.834, 3.258], [9.627, 1.16, 5.107], [7.029, 7.954, 11.124], [2.449, 4.859, 2.722], [0.087, 3.029, 9.333], [4.358, 5.69, 10.089], [2.127, 4.523, 9.889], [10.798, 3.464, 3.491], [6.126, 4.456, 6.252], [4.021, 5.374, 6.932], [3.073, 3.457, 8.022], [4.075, 2.589, 0.007], [8.368, 9.883, 4.681], [6.9, 9.914, 2.126], [6.885, 10.889, 10.775], [5.407, 10.038, 5.793], [8.901, 6.649, 0.238], [2.38, 11.483, 1.619], [7.504, 7.102, 4.945], [1.531, 3.097, 6.238], [2.989, 0.617, 10.884], [10.125, 7.455, 5.246], [4.538, 10.673, 8.019], [10.746, 3.14, 7.153], [1.524, 7.755, 5.282], [8.791, 1.721, 10.556], [10.788, 0.954, 0.209], [5.174, 5.115, 3.41], [6.736, 8.058, 8.657], [1.605, 8.207, 10.504], [5.198, 6.702, 0.498], [0.894, 9.894, 8.919], [5.54, 8.099, 4.274], [4.595, 10.452, 10.368], [5.864, 3.877, 10.301], [4.412, 7.315, 8.315], [2.735, 10.18, 4.661], [1.713, 5.938, 6.595], [2.019, 3.831, 0.624], [8.494, 1.219, 8.1], [3.672, 8.553, 0.183], [0.842, 0.695, 9.886], [9.949, 3.897, 10.82], [11.019, 8.806, 11.374], [8.071, 10.251, 8.737], [4.084, 2.234, 2.914], [2.805, 9.188, 7.594], [7.466, 6.189, 7.107], [10.162, 8.986, 9.183], [3.678, 9.391, 2.46], [9.772, 8.458, 2.503], [1.291, 1.187, 4.151], [4.008, 1.249, 5.534], [7.718, 3.286, 3.742], [4.506, 1.565, 7.772], [6.643, 0.69, 4.087], [7.01, 4.512, 1.115], [11.291, 3.117, 1.111], [9.779, 5.589, 6.909], [0.098, 10.544, 1.369], [10.29, 6.52, 9.029], [1.121, 6.397, 8.986], [11.232, 10.078, 4.424], [0.99, 4.662, 4.596]]}}, "run_times": ["melt and quenches on learned NEPs in LAMMPS, and an anneal on PET-MAD-S 1.6, 6 runs (97 to 103 atoms): 3,628 to 4,454 s each on 4 vCPUs (AMD EPYC).", "r²SCAN+rVV10 relaxation in VASP, 6 runs (97 to 103 atoms): 429 to 1,290 s each on 16 vCPUs (AMD EPYC).", "r²SCAN response to a field in VASP, with no result, 2 runs: 36 to 72 s each on 16 vCPUs (AMD EPYC, Intel Xeon).", "r²SCAN+rVV10 elastic constants in VASP, 6 runs (97 to 103 atoms): 865 to 1,314 s each on 16 vCPUs (AMD EPYC).", "HSE06 levels in VASP, 4 runs (97 to 103 atoms): 86 to 1,050 s each on 16 vCPUs (AMD EPYC, Intel Xeon).", "r²SCAN optical spectrum in VASP, 4 runs (97 to 103 atoms): 401 to 845 s each on 16 vCPUs (AMD EPYC).", "r²SCAN response to a field in VASP, 2 runs (97 to 103 atoms): 1,418 to 1,563 s each on 16 vCPUs (AMD EPYC).", "r²SCAN+rVV10 force constants in VASP, 2 runs (97 to 103 atoms): 609 to 947 s each on 16 vCPUs (AMD EPYC).", "r²SCAN response to a field in VASP (again, by damped steps, as the Born charges had missed their sum rule) (97 atoms): 9,740 s on 16 vCPUs (AMD EPYC)."]}